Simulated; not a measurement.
{"formula": "Y3ZrSb5", "space_group": "P6_3/mcm", "property": "optical response and colour of a metal", "method": {"name": "r²SCAN+rVV10", "program": "dft", "known_error": "In our tests on 21 metals, its reflectance near 633 nm missed the measured one by 4 percentage points in the median, but by 19 to 28 in copper, TiN and AuAl₂, and in an earlier test by 38 in VN."}, "notes": ["The spectrum is that of independent particles, without local fields or spin–orbit coupling. The free electrons' damping isn't calculated, but taken as 0.1 eV. The transitions between bands are smeared by 0.1 eV, and their lifetimes, which would smooth peaks and dips, are left out.", "A reflectance is a flat surface's at normal incidence, and the colour is that of its mirror reflection in daylight. They and ε are means over polarisations. The film is free-standing and has that mean ε, and the sunlight is AM1.5G. The sphere is far smaller than the wavelength, and a value for a range is a mean over photon energy.", "The lowest plasmon is taken as the first energy at which ε₁ rises through zero with an ε₂ under 2, or under 5 if that zero is sharp. The strongest peak of energy loss can lie far higher. Over 8 eV ε₁ often grazes zero, so the plasmon can be many eV wide, and another zero could have counted. Its energy hasn't been tested against measurement."], "values": {"unscreened_plasma_energy_of_free_electrons_eV": 3.24, "least_unscreened_plasma_energy_over_polarisations_eV": 1.98, "polarisation_of_plasmon_and_onset": "along c", "lowest_plasmon_eV": 15.59, "interband_onset_eV": null, "reflectance_percent": {"450 nm": 50, "550 nm": 55, "633 nm": 55, "650 nm": 55}, "permittivity_at_633_nm": {"ε1": 4.5, "ε2": 25}, "interband_ε2": {"0.5 eV": 21, "0.75 eV": 17, "1 eV": 20, "1.25 eV": 24, "1.5 eV": 23, "2 eV": 24, "3 eV": 17, "5 eV": 9.6}, "colour_CIELAB": {"L*": 79, "a*": -2, "b*": 4, "C*": 4}, "sunlight_absorbed_by_an_opaque_piece_percent": 47, "daylight_through_a_10_nm_film_percent": 20, "width_of_hyperbolic_range_eV": 0.0, "absorption_of_a_small_sphere_in_water_um2_per_um3": {"400 to 700 nm": 13, "700 to 1350 nm": 3.9}, "mean_interband_ε2_from_800_to_2500_nm": 22}, "structure": {"cell": {"a": 9.306, "c": 6.202}, "sites": [["Y", "6g", 0.3821, 0, 0.25], ["Zr", "2b", 0, 0, 0], ["Sb", "4d", "1/3", "2/3", 0], ["Sb", "6g", 0.7313, 0, 0.25]], "relaxed_in": "r²SCAN+rVV10", "starting_structure": "a guess, made by putting other elements into another crystal's structure, and relaxing or resizing it with learned potentials"}, "ground_state": {"method": "r²SCAN+rVV10", "program": "dft", "energy_above_hull_meV_per_atom": 105, "magnetic_order": "none"}, "notes_on_the_results": {"notes": ["The free electrons' plasma energy is 3.24 eV (2.0 across c and 4.9 along c). The plasmon is given for light polarised along c, where the crystal conducts best. That polarisation's ε₁ first rises through zero at 0.76 eV, but with an ε₂ of 30 that is too damped to count as a plasmon. The lowest zero that is sharp, or has little loss, is the plasmon at 15.59 eV.", "Up to 8 eV, the mean ε₂ of the transitions between bands has a local peak of 26 at 1.8 eV. For light polarised along c, the ε₂ of the transitions between bands is already over 1 at 0.3 eV, the lowest energy that is looked at, so no onset is given. A clear window, in which it stays under 1 just above the plasmon, is looked for only where the plasmon lies under 5 eV.", "At 633 nm, depending on the polarisation, it reflects 53% across c and 59% along c, a contrast of 7 points by the unrounded values.", "The absorption of a small sphere of it in water has no strong, clear peak between 0.5 and 5 eV, but rises to 54 μm² per μm³ by 5 eV. The sphere's plasmon needs ε₁ near −3.5 and a small ε₂.", "From 1.97 eV to 2.62 eV, ε₁ is negative for one polarisation and positive for another, and that is the widest of several such stretches. But to count as hyperbolic it has to be larger in size than ε₂ in both, and no such range is 0.05 eV wide. Within that stretch it comes nearest at 2.23 eV, where ε is 7.7 + 23i across c and −6.6 + 20i along c."]}, "run_times": {"this_property": ["r²SCAN+rVV10 single point with independent-particle optics (18 atoms, 175 k-points, 290 bands, k·p interpolation between the k-points): 67 s on 16 vCPUs (AMD EPYC)."]}}